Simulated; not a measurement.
{"formula": "NdPdP", "space_group": "P6_3/mmc", "property": "electric field gradients and quadrupole couplings", "method": {"name": "r²SCAN", "program": "our DFT code", "known_error": "In our tests on 74 crystals, 83 quadrupole couplings of various elements lay typically 10% from the measured ones, and within 25% four times in five, though small ones can be far off."}, "notes": ["The gradients are for atoms at rest. Vzz is the tensor's principal value of largest size.", "In our tests on five metals of lanthanides with 4f in the core, each relaxed in both codes, our DFT code's and VASP's gradients at atoms other than the lanthanide and Pt differed by up to a quarter, and small ones and their asymmetries by more.", "The remaining notes are on the crystal's structure and ground state.", "Nd is calculated as trivalent, with its 4f electrons held in the core, so their moment and levels are left out. Its PAW file is pslibrary's, regenerated with an added f projector that was set by agreement with VASP."], "structure": {"cell": {"a": 4.213, "c": 7.886}, "sites": [["Nd", "2a", 0, 0, 0], ["Pd", "2c", "1/3", "2/3", 0.25], ["P", "2d", "1/3", "2/3", 0.75]], "relaxed_in": "r²SCAN", "starting_structure": "a measured one from the Crystallography Open Database"}, "values": {"sites": {"Nd": {"Vzz_1e21_V_per_m2": null}, "Pd": {"Vzz_1e21_V_per_m2": null}, "P": {"Vzz_1e21_V_per_m2": -2.9, "asymmetry": 0.0, "Vzz_axis": "along c"}}}, "ground_state": {"method": "r²SCAN", "program": "our DFT code", "energy_above_hull_meV_per_atom": 0, "magnetic_order_without_4f_moments": "none"}, "notes_on_the_results": {"notes": ["In 10²¹ V/m², Vzz comes out as −1.84 (asymmetry 0.00) at Nd. That isn't given as a value, since the 4f electrons are frozen as a round shell, which leaves out their own gradient.", "In 10²¹ V/m², Vzz comes out as +18.4 (asymmetry 0.00) at Pd. That isn't given as a value, since it's what is left of large parts that cancel, on which our codes have disagreed.", "By Löwdin's projections, P's p orbital along the axis of Vzz holds 1.41 electrons, and the two across it 1.29 each on average. These counts move charge from anions to cations, so they compare only between sites with like neighbours, and to about 0.03 electron. In our tests an imbalance of under 0.2 electron followed the gradient poorly."]}, "run_times": {"this_property": ["Our DFT code, r²SCAN single point with electric field gradients, 2 runs (6 atoms): 16 s (1,800 k-points) and 26 s (3,971 k-points) on 4 vCPUs (AMD EPYC).", "Our DFT code, r²SCAN single point (6 atoms, 1,008 k-points): 13 s on 4 vCPUs (AMD EPYC).", "Together these used 3.7 vCPU-minutes."]}}